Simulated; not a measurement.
{"formula": "La6RuGe2", "space_group": "P-62m", "property": "Mössbauer parameters", "of": {"nucleus": "99Ru"}, "method": {"name": "r²SCAN", "program": "dft", "known_error": "In our tests its isomer shifts missed 11 measured ones by 0.06 mm/s on average, of a range of 1.9."}, "notes": ["The parameters are for atoms at rest. Velocities are for the γ ray of 89.4 keV. The coupling is eQVzz, for the excited level's tabulated quadrupole moment Q of +231 mb (Stone, IAEA, INDC(NDS)-0833, 2021).", "The isomer shift is against Ru metal, from the density at the nucleus by a straight line that is fitted to the measured shifts of 11 sites. Four of those are complex ions, which we calculated in salts of our own choice. We haven't compared this nucleus's calculated couplings with measured ones."], "values": {"sites": {"Ru": {"isomer_shift_mm_per_s": 0.08, "quadrupole_coupling_mm_per_s": 0.14, "Vzz_1e21_V_per_m2": 1.79, "asymmetry": 0, "Vzz_axis": "along c"}}}, "structure": {"cell": {"a": 8.101, "c": 4.518}, "sites": [["La", "3f", 0.4325, 0, 0], ["La", "3g", 0.765, 0, 0.5], ["Ru", "1a", 0, 0, 0], ["Ge", "2d", "1/3", "2/3", 0.5]], "relaxed_in": "r²SCAN", "starting_structure": "a calculated one from the Alexandria database"}, "ground_state": {"method": "r²SCAN", "program": "dft", "energy_above_hull_meV_per_atom": 57, "magnetic_order": "none"}, "notes_on_the_results": {"notes": ["By Löwdin's projections, Ru's d orbitals hold 7.43 electrons, and dxy + dx²−y² − (dxz + dyz)/2 − dz² is +0.08, with z along the axis of Vzz. These counts move charge from anions to cations, so they compare only between sites with like neighbours, and to about 0.03 electron. A positive imbalance makes Vzz more positive, but uneven p orbitals, which aren't counted, often outweigh it."]}, "run_times": {"this_property": ["r²SCAN single point with electric field gradients (9 atoms, 1,800 k-points): 24 s on 16 vCPUs (AMD EPYC).", "r²SCAN single point with electric field gradients (9 atoms, 896 k-points): 57 s on 4 vCPUs (AMD EPYC).", "r²SCAN single point (9 atoms, 396 k-points): 39 s on 4 vCPUs (AMD EPYC).", "Together these used 13 vCPU-minutes."]}}